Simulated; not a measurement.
{"formula": "Ca3Ge2P4", "space_group": "P2_1/c", "property": "elastic stiffness", "method": {"name": "r²SCAN, from the stresses under strains of about 1% with the atoms relaxed, at 0 K", "program": "dft", "known_error": "In our tests of r²SCAN on semiconductors and insulators without moments, the bulk modulus was typically 6% from the measured one (167 crystals), and the shear modulus 4%, mostly too high (57)."}, "notes": ["The constants are the independent ones, in Voigt's notation, with x along a and y in the plane of a and b.", "The first three moduli are a polycrystal's, as Hill's means of Reuss's and Voigt's bounds, and they give the sound speeds and the Debye temperature. The hydrostatic bulk modulus is a single crystal's, in the limit of zero pressure. The minimum conductivity is Cahill's estimate of what vibrations alone would carry in the same solid fully disordered, at high temperature, and isn't the crystal's.", "An elastically stable crystal can still have unstable vibrations."], "values": {"bulk_modulus_GPa": 58.0, "shear_modulus_GPa": 41.7, "young_modulus_GPa": 101, "poisson_ratio": 0.21, "elastically_stable": true, "elastic_constants_GPa": {"C11": 105, "C12": 28.1, "C13": 36.2, "C22": 106, "C23": 35.9, "C33": 112, "C44": 50.2, "C55": 48.8, "C66": 40.1, "C15": -9.7, "C25": 8.5, "C35": -1.6, "C46": 6.3}, "density_g_per_cm3": 3.17, "hydrostatic_bulk_modulus_GPa": 57.9, "bulk_modulus_bounds_GPa": [57.9, 58.1], "shear_modulus_bounds_GPa": [40.8, 42.7], "universal_anisotropy_index": 0.23, "bulk_over_shear_modulus": 1.39, "young_moduli_along_x_y_z_GPa": [87.7, 89.6, 92.1], "linear_compressibilities_along_x_y_z_per_TPa": [6.23, 6.04, 5.0], "longitudinal_sound_speed_km_per_s": 5.99, "transverse_sound_speed_km_per_s": 3.63, "mean_sound_speed_km_per_s": 4.01, "debye_temperature_K": 422, "minimum_lattice_thermal_conductivity_W_per_m_K": 0.92}, "structure": {"cell": {"a": 7.127, "b": 17.474, "c": 7.056, "beta": 111.73}, "sites": [["Ca", "4e", 0.2157, 0.1831, 0.0117], ["Ca", "4e", 0.2571, 0.0607, 0.5115], ["Ca", "4e", 0.2622, 0.5596, 0.5043], ["Ge", "4e", 0.2092, 0.6259, 0.0303], ["Ge", "4e", 0.3187, 0.742, 0.9158], ["P", "4e", 0.0049, 0.5592, 0.7502], ["P", "4e", 0.0367, 0.6852, 0.224], ["P", "4e", 0.4905, 0.1974, 0.7731], ["P", "4e", 0.4998, 0.5661, 0.2448]], "relaxed_in": "r²SCAN", "starting_structure": "a measured one from the Crystallography Open Database"}, "ground_state": {"method": "r²SCAN", "program": "dft", "energy_above_hull_meV_per_atom": 0, "magnetic_order": "none"}, "notes_on_the_results": {"notes": ["The remaining notes are on the crystal's structure and ground state.", "At its size, the gap in r²SCAN is typically 20 to 40% too narrow, by our tests, and can be under half the real one."]}, "run_times": {"this_property": ["r²SCAN relaxation in a fixed cell for the elastic constants, 9 runs (36 atoms, 24 k-points): from 32 s (4 steps) to 67 s (5 steps) on 16 vCPUs (AMD EPYC), summing to 7.2 min."]}}